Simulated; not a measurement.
{"material": "amorphous SiO₂/largely crystalline HfO₂ with an oxide layer of 75% Sr and 25% Pr", "family": "dipole layers between amorphous silica and largely crystalline hafnia", "design": {"dopant": "Sr", "codopant": "Pr", "share": 25}, "added_cations_1e14_per_cm2": {"Pr": 1.81, "Sr": 5.44}, "method": "Learned potentials made this structure. NEP89 quenched the two films, and PET-MAD relaxed them, and then, with every mass set to 25 u, melted the middle of the stack at 5000 K, held it at 3200 K for 4.5 ps, cooled it to 1400 K in 9 ps and then to 100 K, and relaxed it. r²SCAN in our DFT code at 500 eV (PAW, Γ point, dipole correction) then relaxed it for up to 12 steps, towards 0.12 eV/Å. Atoms tagged 0 stayed where the potentials put them, and those tagged 2 moved as one body. The undoped stacks' and crystalline oxides' values were calculated beforehand in our DFT code, with the same PAW files. A threshold shift is the vacuum step of a blank, which is the same stack with a layer of HfO₂, less this stack's. The learned potential is poor for open 4f shells, so it melted La in place of Pr, and only the DFT relaxation tells the two apart. There Pr is trivalent, with its 4f electrons held in the core, so their levels are left out of the gap.", "check_against_measurements": "This method missed its check: for six elements, differences between mean shifts were 0.32 V off, where 0.25 was allowed and predicting no change gives 0.44. That supports a large change's direction, and not its size. The other quantities are unchecked. No measured shift was compared for Pr. Measured with Sr alone, in other stacks: the most negative of five caps of unknown dose (Kirsch et al., Applied Physics Letters, 2008), whose shifts were 0.25 to 0.6 V in size (Sivasubramani et al., VLSI Symposium 2007).", "limits": "There is no silicon channel, gate metal or fixed charge, and the layer was put at the interface by hand. The potentials have no explicit long-range electrostatics. PET-MAD's energies favour large dipoles more than r²SCAN's do, so it probably exaggerates differences between layers. The slab's free faces can set its gap. The melt's height is fixed by an assumed volume for each oxide, which the added thickness mostly repeats.", "note": "This is one small glass. Its step scatters from glass to glass by 0.6 to 1.2 V, depending on the layer, so only the mean of many is a prediction. A state's shares are as our DFT code divides it among the atoms, and another division would give other shares.", "caution": "Some of these results are doubtful; see the notes after them.", "zero_of_the_shifts": "The blank only adds HfO₂ to HfO₂, which should shift nothing, yet its vacuum step lies 0.26 ± 0.05 V from that of the stack with no layer, for an unknown cause. So the zero of these shifts is unsure by about that much, and those from the blank were mostly more negative than the measured ones.", "threshold_shift_of_all_cells_V": {"mean": -0.888, "standard_error": 0.077, "cells": 127, "mean_from_the_stack_with_no_layer": -0.621}, "r2SCAN": {"vacuum_step_hafnia_less_silica_eV": -1.329, "slab_gap_eV": 4.134, "highest_filled_state_shares": {"Si": 0.0, "O": 0.95, "Hf": 0.04, "Sr": 0.01, "Pr": 0.0}, "lowest_empty_state_shares": {"Si": 0.0, "O": 0.4, "Hf": 0.56, "Sr": 0.0, "Pr": 0.03}, "threshold_shift_V": -0.276, "largest_force_left_eV_per_angstrom": 0.081, "dopants": {"Pr": {"effective_coordination_number": 6.62, "oxygen_bond_angstrom": 2.464, "share_of_its_oxygens_on_Si": 0.2, "share_of_its_oxygens_on_Hf": 0.87}, "Sr": {"effective_coordination_number": 5.66, "oxygen_bond_angstrom": 2.576, "share_of_its_oxygens_on_Si": 0.68, "share_of_its_oxygens_on_Hf": 0.6}}, "Si_O_Si_bridges": 39, "oxygens_on_one_Si": 18, "O_O_bonds": 0}, "structure_from_the_learned_potentials": {"cell_angstrom": [10.5, 10.5, 29.0], "elements": "Si Si O O Si O O Si O Si Si Si O O O O Si Si O O O O Si O O O O O Si O Si O O O O O Si O Si O Si O O O O O O O O O Si O Si Si Si Si O Si O O O O O Si Si O O O O O O Si O Hf O Hf O O O O O O O O O Hf O Hf Hf O O O O O O Hf Hf O Hf Hf O O O O O O Hf Hf O Hf Hf Hf O O Hf O Hf O O Hf O Hf O O Hf Hf O Hf O O O O O O Hf O O O O Hf O Hf O O O Sr O O O Pr Sr O O Sr Sr Pr O O Sr Sr O", "tags": "01100001000110100010110101011010010101101011100000010111000111101101010122212111112121121221121211112112222111212221222222221211222111221122111111111111111111111", "positions_angstrom": [[4.136, 7.156, 6.294], [2.532, 8.01, 15.211], [7.434, 2.694, 11.253], [8.192, 3.64, 8.613], [0.783, 10.255, 5.946], [3.46, 0.611, 8.979], [5.888, 6.121, 8.513], [4.387, 6.313, 11.655], [10.328, 5.417, 7.891], [1.398, 2.364, 6.44], [1.23, 7.497, 5.866], [5.394, 2.368, 15.087], [3.505, 6.715, 15.403], [1.045, 3.868, 6.016], [2.191, 4.645, 10.016], [9.166, 0.664, 8.812], [3.33, 0.616, 7.371], [4.938, 7.411, 8.91], [5.181, 0.751, 14.859], [4.761, 0.127, 6.832], [7.709, 0.646, 13.028], [5.448, 6.916, 12.724], [5.347, 4.935, 7.491], [3.416, 0.248, 11.651], [4.253, 4.158, 8.4], [3.267, 9.242, 14.45], [7.31, 9.97, 7.048], [0.653, 6.737, 10.28], [6.641, 6.796, 13.867], [4.71, 5.647, 6.175], [8.457, 3.472, 10.214], [0.608, 2.029, 7.821], [0.932, 1.259, 5.311], [1.253, 1.067, 10.176], [3.703, 7.352, 7.853], [4.678, 4.872, 10.957], [5.804, 9.42, 7.116], [3.535, 2.567, 10.565], [8.818, 5.94, 12.064], [8.168, 1.87, 6.666], [0.002, 1.562, 9.269], [9.794, 10.191, 6.543], [6.206, 5.932, 15.146], [0.944, 7.658, 14.939], [2.282, 8.618, 16.757], [0.265, 6.257, 5.422], [1.03, 7.616, 7.495], [5.348, 8.243, 6.048], [2.071, 10.156, 6.965], [5.714, 8.797, 8.62], [7.937, 3.423, 7.039], [9.911, 2.741, 10.236], [8.584, 0.428, 7.29], [2.888, 1.061, 10.396], [3.688, 4.035, 9.924], [9.941, 8.049, 10.579], [6.418, 3.913, 6.862], [10.377, 4.962, 6.329], [2.784, 7.264, 5.438], [4.442, 7.42, 10.448], [7.118, 8.299, 14.187], [8.614, 4.975, 10.79], [10.286, 5.785, 12.676], [0.256, 6.779, 8.66], [7.659, 2.231, 12.852], [2.933, 6.236, 12.369], [2.973, 2.084, 6.742], [9.525, 7.836, 9.015], [0.846, 8.879, 5.095], [7.745, 5.775, 13.235], [8.918, 4.305, 6.084], [10.492, 2.903, 13.856], [3.477, 0.355, 23.841], [10.097, 7.353, 22.377], [5.963, 2.103, 22.077], [5.19, 6.532, 16.764], [5.961, 5.602, 22.084], [5.514, 8.378, 17.32], [7.282, 8.109, 19.744], [4.974, 4.026, 20.201], [6.638, 2.838, 14.036], [1.247, 3.533, 13.001], [0.712, 9.101, 22.085], [3.643, 9.388, 18.931], [0.709, 5.604, 22.09], [1.417, 5.184, 11.763], [0.318, 6.185, 17.629], [2.184, 2.104, 23.469], [9.248, 2.186, 19.283], [8.726, 3.852, 23.846], [8.686, 2.108, 21.881], [2.156, 1.417, 16.136], [5.9, 2.612, 16.642], [3.439, 2.11, 21.885], [9.865, 4.033, 20.101], [10.097, 3.853, 22.374], [2.257, 2.161, 19.78], [0.042, 9.307, 11.252], [0.248, 8.199, 16.892], [5.716, 1.978, 18.842], [5.962, 9.102, 22.082], [0.59, 9.006, 18.767], [7.385, 3.014, 19.27], [3.438, 9.101, 21.888], [3.475, 3.852, 23.843], [8.684, 5.602, 21.889], [2.183, 5.602, 23.474], [9.101, 8.904, 19.555], [8.917, 1.894, 17.31], [2.144, 9.025, 20.037], [2.183, 9.101, 23.472], [5.626, 9.138, 19.323], [8.726, 0.355, 23.836], [8.724, 7.353, 23.847], [7.432, 9.101, 23.47], [6.707, 5.599, 17.731], [10.1, 0.353, 22.368], [6.284, 3.852, 23.895], [3.434, 5.602, 21.887], [7.434, 2.104, 23.466], [3.474, 7.352, 23.842], [4.85, 0.353, 22.371], [6.287, 0.355, 23.895], [1.034, 3.851, 23.901], [0.546, 5.668, 19.498], [7.432, 5.601, 23.472], [8.844, 8.475, 17.623], [3.691, 5.55, 19.74], [1.037, 0.354, 23.895], [1.034, 7.355, 23.905], [6.284, 7.353, 23.898], [0.712, 2.071, 18.459], [3.714, 1.943, 18.522], [5.356, 0.462, 20.298], [4.846, 3.852, 22.37], [8.686, 9.099, 21.887], [2.059, 4.248, 19.764], [4.893, 7.177, 20.198], [0.712, 2.105, 22.082], [4.847, 7.351, 22.371], [4.049, 3.159, 14.73], [0.21, 1.42, 16.353], [2.092, 6.92, 19.941], [9.872, 7.156, 20.285], [8.724, 7.479, 11.526], [7.862, 4.086, 16.087], [1.782, 0.404, 20.486], [9.024, 3.109, 13.213], [9.382, 0.354, 20.081], [7.226, 5.521, 19.859], [2.413, 4.482, 15.948], [3.829, 5.459, 17.774], [0.232, 1.31, 14.093], [7.495, 9.922, 16.169], [9.67, 9.588, 13.415], [3.763, 10.443, 16.758], [0.0, 3.418, 15.421], [10.147, 10.028, 15.985], [5.334, 9.677, 12.872], [2.713, 1.31, 13.693], [6.203, 0.223, 18.022]]}, "structure_after_r2SCAN": {"cell_angstrom": [10.5, 10.5, 29.0], "elements": "Si Si O O Si O O Si O Si Si Si O O O O Si Si O O O O Si O O O O O Si O Si O O O O O Si O Si O Si O O O O O O O O O Si O Si Si Si Si O Si O O O O O Si Si O O O O O O Si O Hf O Hf O O O O O O O O O Hf O Hf Hf O O O O O O Hf Hf O Hf Hf O O O O O O Hf Hf O Hf Hf Hf O O Hf O Hf O O Hf O Hf O O Hf Hf O Hf O O O O O O Hf O O O O Hf O Hf O O O Sr O O O Pr Sr O O Sr Sr Pr O O Sr Sr O", "tags": "01100001000110100010110101011010010101101011100000010111000111101101010122212111112121121221121211112112222111212221222222221211222111221122111111111111111111111", "positions_angstrom": [[4.136, 7.156, 6.294], [2.325, 8.084, 15.027], [7.323, 2.742, 11.163], [8.192, 3.64, 8.613], [0.783, 10.255, 5.946], [3.46, 0.611, 8.979], [5.888, 6.121, 8.513], [4.299, 6.341, 11.613], [10.328, 5.417, 7.891], [1.398, 2.364, 6.44], [1.23, 7.497, 5.866], [5.187, 2.464, 14.94], [3.275, 6.77, 15.178], [1.045, 3.868, 6.016], [2.151, 4.685, 9.958], [9.166, 0.664, 8.812], [3.33, 0.616, 7.371], [4.938, 7.411, 8.91], [4.994, 0.843, 14.743], [4.761, 0.127, 6.832], [7.556, 0.725, 12.98], [5.369, 7.003, 12.623], [5.347, 4.935, 7.491], [3.373, 0.27, 11.62], [4.253, 4.158, 8.4], [3.106, 9.323, 14.322], [7.31, 9.97, 7.048], [0.62, 6.789, 10.276], [6.556, 6.863, 13.752], [4.71, 5.647, 6.175], [8.428, 3.491, 10.204], [0.608, 2.029, 7.821], [0.932, 1.259, 5.311], [1.236, 1.1, 10.171], [3.703, 7.352, 7.853], [4.624, 4.897, 10.946], [5.804, 9.42, 7.116], [3.488, 2.597, 10.546], [8.767, 5.995, 12.014], [8.168, 1.87, 6.666], [-0.018, 1.576, 9.269], [9.794, 10.191, 6.543], [6.022, 5.993, 14.978], [0.734, 7.797, 14.696], [2.06, 8.644, 16.578], [0.265, 6.257, 5.422], [1.03, 7.616, 7.495], [5.348, 8.243, 6.048], [2.071, 10.156, 6.965], [5.714, 8.797, 8.62], [7.937, 3.423, 7.039], [9.872, 2.736, 10.25], [8.584, 0.428, 7.29], [2.863, 1.088, 10.37], [3.645, 4.062, 9.906], [9.872, 8.097, 10.505], [6.418, 3.913, 6.862], [10.377, 4.962, 6.329], [2.784, 7.264, 5.438], [4.348, 7.435, 10.402], [7.052, 8.357, 14.068], [8.614, 5.0, 10.754], [10.224, 5.858, 12.646], [0.256, 6.779, 8.66], [7.496, 2.306, 12.773], [2.844, 6.256, 12.317], [2.973, 2.084, 6.742], [9.491, 7.818, 8.948], [0.846, 8.879, 5.095], [7.662, 5.831, 13.152], [8.918, 4.305, 6.084], [10.319, 2.963, 13.741], [3.191, 0.429, 23.586], [9.811, 7.427, 22.123], [5.677, 2.177, 21.823], [4.955, 6.608, 16.551], [5.675, 5.676, 21.83], [5.241, 8.464, 17.085], [7.008, 8.174, 19.494], [4.709, 4.098, 19.948], [6.45, 2.927, 13.911], [1.099, 3.582, 12.918], [0.426, 9.175, 21.83], [3.376, 9.456, 18.729], [0.424, 5.678, 21.836], [1.331, 5.225, 11.696], [0.066, 6.23, 17.383], [1.898, 2.178, 23.215], [8.96, 2.253, 19.058], [8.44, 3.926, 23.591], [8.401, 2.182, 21.627], [1.932, 1.444, 15.98], [5.669, 2.742, 16.491], [3.154, 2.184, 21.631], [9.579, 4.112, 19.853], [9.811, 3.927, 22.12], [1.994, 2.229, 19.553], [-0.056, 9.382, 11.14], [0.009, 8.263, 16.663], [5.44, 2.08, 18.627], [5.676, 9.176, 21.827], [0.321, 9.085, 18.529], [7.12, 3.116, 19.044], [3.152, 9.175, 21.634], [3.189, 3.926, 23.589], [8.398, 5.676, 21.634], [1.897, 5.676, 23.219], [8.822, 8.957, 19.293], [8.638, 1.916, 17.094], [1.861, 9.099, 19.805], [1.897, 9.175, 23.218], [5.358, 9.212, 19.089], [8.44, 0.429, 23.581], [8.438, 7.427, 23.593], [7.146, 9.175, 23.215], [6.456, 5.702, 17.515], [9.814, 0.427, 22.114], [5.999, 3.926, 23.64], [3.148, 5.676, 21.633], [7.148, 2.178, 23.211], [3.188, 7.426, 23.588], [4.564, 0.427, 22.116], [6.001, 0.429, 23.64], [0.748, 3.925, 23.646], [0.266, 5.733, 19.257], [7.146, 5.675, 23.218], [8.594, 8.512, 17.369], [3.402, 5.63, 19.486], [0.751, 0.428, 23.641], [0.748, 7.429, 23.65], [5.998, 7.427, 23.643], [0.43, 2.149, 18.26], [3.441, 1.985, 18.295], [5.09, 0.536, 20.064], [4.56, 3.926, 22.115], [8.4, 9.173, 21.632], [1.784, 4.317, 19.52], [4.634, 7.227, 19.945], [0.426, 2.179, 21.827], [4.561, 7.425, 22.117], [3.847, 3.238, 14.542], [-0.002, 1.477, 16.2], [1.814, 6.99, 19.693], [9.598, 7.225, 20.031], [8.655, 7.521, 11.443], [7.664, 4.191, 15.968], [1.488, 0.478, 20.253], [8.85, 3.203, 13.117], [9.085, 0.416, 19.83], [6.903, 5.565, 19.666], [2.185, 4.546, 15.744], [3.586, 5.52, 17.539], [0.039, 1.372, 13.934], [7.294, 10.087, 15.98], [9.519, 9.635, 13.294], [3.572, 10.471, 16.57], [-0.186, 3.469, 15.302], [9.922, 10.098, 15.803], [5.214, 9.732, 12.806], [2.519, 1.369, 13.57], [5.908, 0.312, 17.792]]}, "notes_on_the_results": {"known_limit": "Where our DFT code holds a lanthanide's 4f shell in the core, it uses pslibrary's PAW files with an added f projector. That projector was set by agreement with VASP, so a repeat in VASP isn't wholly independent. "}, "run_times": ["melt and quench of 2 cells with the learned potential PET-MAD, 64 runs (161 atoms): 2,069 to 5,123 s each on 4 vCPUs (AMD EPYC, Intel Xeon).", "r²SCAN relaxation in our DFT code, 127 runs (161 atoms): 134 to 1,292 s each on 16 vCPUs (AMD EPYC, Intel Xeon).", "HSE06 single point in our DFT code, 4 runs (161 atoms): 418 to 782 s each on 16 vCPUs (AMD EPYC, Intel Xeon)."]}